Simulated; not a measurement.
{"formula": "Cs2PbBr3F", "space_group": "Immm", "property": "effective masses", "method": {"name": "r²SCAN+rVV10 without spin–orbit coupling or phonons, as the bare bands' conductivity masses, averaged over each edge's carriers at 300 K", "program": "The DFT code and BoltzTraP2 26.3.1", "known_error": "Without spin–orbit coupling, masses in compounds of Tl, Pb, Bi, Po or At can be far off, and in our tests on two lead chalcogenides were about four times the measured ones or more."}, "notes": ["A carrier's mass is the harmonic mean over directions.", "The distance to the next band is the least at one k-point, among the states within 0.1 eV of the edge.", "Spin–orbit coupling on its heavy atoms can change the masses markedly.", "Values are capped at 50 mₑ. A heavier mass is only rough, and the interpolation's noise can make it far too light.", "Coordinates of k are in the reciprocal axes of the conventional cell.", "The remaining notes are on the crystal's structure and ground state.", "Without spin–orbit coupling, the gap in r²SCAN+rVV10 of a halide of Tl or Pb is typically about 10% too narrow.", "With spin–orbit coupling a gap in r²SCAN+rVV10 is usually too narrow, so it needn't be nearer the real one than the gap without."], "values": {"electron_mass_mₑ": 0.3, "electron_masses_by_direction_mₑ": {"along b": 0.1, "along a": 2.3, "along c": 40}, "electron_density_of_states_mass_mₑ": 1.4, "effective_density_of_conduction_states_at_300_K_per_cm3": 4.4e+19, "conduction_bottom_at": "zone-boundary point k = (0.5, 0.5, 0)", "distance_to_the_next_conduction_band_eV": 0.32, "hole_mass_mₑ": 0.4, "hole_masses_by_direction_mₑ": {"along b": 0.19, "along a": 0.46, "along c": "over 50"}, "hole_density_of_states_mass_mₑ": 1.1, "effective_density_of_valence_states_at_300_K_per_cm3": 3.1e+19, "valence_top_at": "zone-boundary point k = (0.5, 0.5, 0)", "distance_to_the_next_valence_band_eV": 1.54}, "structure": {"cell": {"a": 4.744, "b": 5.906, "c": 18.714}, "sites": [["Cs", "4i", 0, 0, 0.3539], ["Pb", "2a", 0, 0, 0], ["Br", "2d", 0.5, 0, 0.5], ["Br", "4i", 0, 0, 0.1636], ["F", "2b", 0, 0.5, 0.5]], "relaxed_in": "r²SCAN+rVV10", "starting_structure": "a calculated one from the Alexandria database"}, "ground_state": {"method": "r²SCAN+rVV10", "program": "dft", "energy_above_hull_meV_per_atom": 63, "magnetic_order": "none"}, "notes_on_the_results": {"notes": ["Holes, whose edge lies at the zone-boundary point k = (0.5, 0.5, 0): 0.19 mₑ along b, 0.46 along a and 300 along c, with a harmonic mean of 0.40. Their density-of-states mass, with all bands and valleys, is 1.14 mₑ. At the edge's own wavevector, the next band lies 1.64 eV lower. Among the states within 0.1 eV of the edge, that vertical distance falls to about 1.54 eV."]}, "run_times": {"this_property": ["r²SCAN+rVV10 single point with band energies (7 atoms, 36 k-points, bands at 48 k-points): 15 s on 4 vCPUs (Intel Xeon).", "r²SCAN+rVV10 single point with band energies, 5 runs (7 atoms, 36 k-points): from 5 s (bands at 116 k-points) to 11 s (bands at 320 k-points) on 16 vCPUs (Intel Xeon), summing to 41 s.", "BoltzTraP2, band interpolation and Boltzmann transport (7 atoms, 3 bands, 652 irreducible k-points): 18 s on 4 vCPUs (Intel Xeon).", "Together these used 13 vCPU-minutes."]}}